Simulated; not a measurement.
{"formula": "VCr2Ge", "space_group": "P4_2/mmc", "property": "optical response and colour of a metal", "method": {"name": "r²SCAN", "program": "dft", "known_error": "In our tests on 21 metals, its reflectance near 633 nm missed the measured one by 4 percentage points in the median, but by 19 to 28 in copper, TiN and AuAl₂, and in an earlier test by 38 in VN."}, "notes": ["The spectrum is that of independent particles, without local fields or spin–orbit coupling. The free electrons' damping isn't calculated, but taken as 0.1 eV. The transitions between bands are smeared by 0.1 eV, and their lifetimes, which would smooth peaks and dips, are left out.", "A reflectance is a flat surface's at normal incidence, and the colour is that of its mirror reflection in daylight. They and ε are means over polarisations. The film is free-standing and has that mean ε, and the sunlight is AM1.5G. The sphere is far smaller than the wavelength, and a value for a range is a mean over photon energy.", "These are the figures of the magnetic order that is given, and can change much with that order. The plasma energy and colour can be far off if the moments are false. Its magnetic order, with its orbitals, has less symmetry than the structure, and so adds to any difference between polarisations. Domains, or warmth, would average that part out.", "The lowest plasmon is taken as the first energy at which ε₁ rises through zero with an ε₂ under 2, or under 5 if that zero is sharp. The strongest peak of energy loss can lie far higher. Over 8 eV ε₁ often grazes zero, so the plasmon can be many eV wide, and another zero could have counted. Its energy hasn't been tested against measurement.", "The remaining notes are on the crystal's structure and ground state.", "r²SCAN puts the magnetic metals Cr, Fe and Co too low in energy beside many of their compounds, so one that has been made can seem unstable, most of all where that element is among its competing phases.", "r²SCAN can give a metal moments that are too large, or that the real one lacks, and can choose the wrong order."], "caution": "The crystal's structure or ground state is in some doubt; see the notes after the results.", "values": {"unscreened_plasma_energy_of_free_electrons_eV": 3.24, "polarisation_of_plasmon_and_onset": "along c", "lowest_plasmon_eV": 20.84, "interband_onset_eV": null, "reflectance_percent": {"450 nm": 58, "550 nm": 58, "633 nm": 57, "650 nm": 58}, "permittivity_at_633_nm": {"ε1": 2.6, "ε2": 27}, "interband_ε2": {"0.5 eV": 50, "0.75 eV": 46, "1 eV": 42, "1.25 eV": 38, "1.5 eV": 37, "2 eV": 26, "3 eV": 22, "5 eV": 9.6}, "colour_CIELAB": {"L*": 80, "a*": 0, "b*": 0, "C*": 0}, "sunlight_absorbed_by_an_opaque_piece_percent": 40, "daylight_through_a_10_nm_film_percent": 16, "width_of_hyperbolic_range_eV": null, "absorption_of_a_small_sphere_in_water_um2_per_um3": {"400 to 700 nm": 10, "700 to 1350 nm": 3.3}, "mean_interband_ε2_from_800_to_2500_nm": 42}, "structure": {"cell": {"a": 4.677, "c": 4.654}, "sites": [["V", "2e", 0, 0, 0.25], ["Cr", "4k", 0.251, 0.5, 0.5], ["Ge", "2c", 0, 0.5, 0]], "relaxed_in": "r²SCAN", "starting_structure": "a calculated one from the Open Quantum Materials Database"}, "ground_state": {"method": "r²SCAN", "program": "dft", "energy_above_hull_meV_per_atom": 44, "magnetic_order": "antiferromagnetic"}, "notes_on_the_results": {"notes": ["The free electrons' plasma energy is 3.24 eV (2.8 across c and 3.9 along c). The plasmon is given for light polarised along c, where the crystal conducts best. With the transitions between bands, the lowest plasmon lies at 20.84 eV, where that polarisation's ε₁ rises through zero and ε₂, with the free electrons' part, is 0.48.", "For light polarised along c, the ε₂ of the transitions between bands is already over 1 at 0.3 eV, the lowest energy that is looked at, so no onset is given. A clear window, in which it stays under 1 just above the plasmon, is looked for only where the plasmon lies under 5 eV.", "At 633 nm, by axis, ε is 5.3 + 26i across c and −2.9 + 28i along c. Depending on the polarisation, the reflectance runs from 53 to 61%, a contrast of 7 points by the unrounded values.", "The absorption of a small sphere of it in water has no strong, clear peak between 0.5 and 5 eV, but rises to 53 μm² per μm³ by 5 eV. The sphere's plasmon needs ε₁ near −3.5 and a small ε₂.", "From 0.35 eV to 2.79 eV, ε₁ is negative for one polarisation and positive for another. But to count as hyperbolic it has to be larger in size than ε₂ in both, and no such range is 0.05 eV wide. Within that stretch it comes nearest at 0.47 eV, where ε is 11 + 43i across c and −32 + 95i along c.", "The order of its spins splits polarisations that the structure makes alike, so its contrast between polarisations and any hyperbolic range may owe something to that order, and aren't given as values.", "The remaining notes are on the crystal's structure and ground state.", "The crystal lies 44 meV per atom above another structure of this formula, one built by analogy with a form of Mn₂VGe, in space group Fm-3m.", "In its magnetic order, a distortion strains the crystal by up to 0.6%, which is averaged out in the structure that is given."]}, "run_times": {"this_property": ["r²SCAN single point with independent-particle optics (8 atoms, 864 k-points, 121 bands, k·p interpolation between the k-points, spin-polarised): 3.1 min on 16 vCPUs (Intel Xeon)."]}}